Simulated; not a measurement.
{"material": "Pnma SrRuO₃(100) on Pm-3m NiAl(110)", "family": "joints between two conductors", "design": {"substrate": "NiAl", "film": "SrRuO3", "fit": 1}, "method": "One abrupt interface between two stoichiometric slabs in vacuum, at 0 K, with the film strained to the substrate. Indices are on the axes of each space group's standard setting. Each crystal was relaxed beforehand in r²SCAN+rVV10 in VASP. The learned potential PET-MAD ranked its faces and endings, and with D3 chose the arrangement, and but for magnetic metals and some other magnets set the film's thinning and inner displacements and each slab's far face, which DFT holds as they are. r²SCAN+rVV10 in our DFT code (PAW, 480 eV, dipole correction) relaxed up to 6 Å on each side of the interface, and the same atoms of each slab alone, for up to three pairs of endings. The values are those of the pair with the highest work of separation less the cost of its two cuts, which is the potential's less what the bare slabs gain in DFT.", "check_against_measurements": {"summary": "The works were compared with published values for 30 pairs. The 6 pairs of solid elements, whose values rest on estimated surface energies, were 0.27 J/m² off (root mean square), but the 24 of a metal on a carbide, nitride or boride, mostly measured as liquid drops and then raised by 28% (the median by which the solid metals' calculated surface energies exceed their liquids' measured surface tensions), were 1.3 J/m² too high on average, and their differences hardly beat predicting none (1.15 against 1.26 J/m²). The work functions of 41 faces, nearly all of elements, were 0.31 eV off, and 0.11 eV too low on average. Works between other compounds, and the distance, are unchecked. About a fifth of the library was added after this comparison: most of its magnets, ordered alloys and semimetals, every crystal of over 24 atoms, and those with Pr, Nd or a noble gas.", "properties": {"work of separation": {"bar": "missed, with an error in a change of 1.18 J/m², against a bar of 0.45 and 1.44 for predicting no change", "least_change_taken_as_resolved": "1.45 J/m²"}, "contact potential": {"bar": "missed, with an error in a change of 0.41 eV, against a bar of 0.30 and 0.82 for predicting no change", "least_change_taken_as_resolved": "0.45 eV"}}}, "warnings": ["Nothing tests how far the two crystals would react in time, or whether this interface could be grown. Other faces, endings or oxygen contents can give very different values."], "substrate": {"formula": "NiAl", "space_group": "Pm-3m", "lattice_lengths_A": [2.857, 2.857, 2.857], "face": "(110)", "cells_in_the_ending": 1, "outer_planes_before_relaxing": "NiAl, NiAl at 2.0 Å", "on_the_relaxed_bare_face": "each element's outermost atom lies at a depth of 0.0 Å for Al and 0.2 Å for Ni", "bare_work_function_eV": 4.88}, "film": {"formula": "SrRuO3", "space_group": "Pnma", "lattice_lengths_A": [5.531, 7.848, 5.568], "face": "(100)", "cells_in_the_ending": 1, "outer_planes_before_relaxing": "O₂, Sr₂Ru₂O₂ at 1.2 Å, O₂ at 2.4 Å, O₂ at 2.8 Å", "on_the_relaxed_bare_face": "each element's outermost atom lies at a depth of 0.0 Å for O, 1.0 Å for Ru and 1.0 Å for Sr", "note": "The lattice lengths are the unstrained crystal's, and the bare levels the strained film's.", "bare_work_function_eV": 4.86}, "fit": "1 cell of SrRuO₃(100) on 4 of NiAl(110), with [001] along [001], in 46.2 Å² and 98 atoms; the film is strained by +3.0% and +2.6% in the plane and −3.1% along its normal", "values": {"work_of_separation_J_per_m2": 1.85, "shortest_distance_across_A": 1.81, "contact_potential_eV": -0.02}, "standard_errors": {"work_of_separation_J_per_m2": 0.08, "contact_potential_eV": 0.61, "shortest_distance_across_A": 0.02}, "definitions": {"work_of_separation_J_per_m2": "The energy to part the interface into two relaxed slabs, with the film still strained.", "shortest_distance_across_A": "The shortest distance between an atom of the substrate and one of the film.", "contact_potential_eV": "The film's work function less the substrate's, on the bare faces that join.", "standard_errors": "Rough allowances for tied endings, a field in a slab, charge in r²SCAN's bands or a semimetal's gap on the k-mesh. They aren't statistical, and leave out the method's own error."}, "search": ["the learned potential PET-MAD, with D3's dispersion, relaxed 30 placings of 3 pairs of endings, and has a work of separation of 2.32 J/m² for this one", "NiAl ends, before relaxing and in one cell of its face, in NiAl, NiAl at 2.0 Å", "SrRuO₃ ends, before relaxing and in one cell of its face, in O₂, Sr₂Ru₂O₂ at 1.2 Å, O₂ at 2.4 Å, O₂ at 2.8 Å", "in the search, ferromagnetic SrRuO₃ kept its bulk's structure throughout"], "other_endings": ["in the same DFT with SrRuO₃ ending in O, O at 0.3 Å, Sr₂Ru₂O₂ at 1.5 Å, O₂ at 2.8 Å (the cut goes through a plane of O₂, and leaves it partly filled, with O), which ranks 0.07 J/m² behind: contact potential +0.00 eV and work of separation 1.91 J/m², with a bare work function of 4.87 eV for SrRuO₃ and O–Al nearest across (its joined cell's furthest atom, of O, moved 0.29 Å)", "in the same DFT with SrRuO₃ ending in SrRu₂O₂, O₂ at 1.2 Å, O₂ at 1.6 Å, Sr₂Ru₂O₂ at 2.8 Å (the cut goes through a plane of Sr₂Ru₂O₂, and leaves it partly filled, with SrRu₂O₂), which ranks 0.07 J/m² behind: contact potential −1.23 eV and work of separation 2.00 J/m², with a bare work function of 3.65 eV for SrRuO₃ and O–Al nearest across (its joined cell's furthest atom, of Al, moved 0.32 Å)", "another pair of endings ties with the first, in this ranking or in the potential's alone, so its values could have come first"], "bonding": "shortest distance across 1.81 Å (O–Al, the film's atom first); contacts within 1.17 times their covalent radii and 0.7 Å of both atoms' shortest: O–Al 4.3 per nm² at 1.81–1.82 Å, O–Ni 4.3 per nm² at 2.05–2.09 Å, Ru–Ni 4.3 per nm² at 2.86–2.88 Å", "structure": {"cell_A": [[5.714, 0.0, 0.0], [0.0, 8.082, 0.0], [0.0, 0.0, 38.4]], "symbols": "Ni Al Ni Al Ni Al Ni Al Ni Al Ni Al Ni Al Ni Al Ni Al Ni Al Ni Al Ni Al Ni Al Ni Al Ni Al Ni Al Ni Al Ni Al Ni Al Ni Al Ni Al Ni Al Ni Al Ni Al O O Sr O Ru Ru O Sr O O O O Sr O Ru Ru O Sr O O O O Sr O Ru Ru O Sr O O O O Sr O Ru Ru O Sr O O O O Sr O Ru Ru O Sr O O", "substrate_atoms": 48, "positions_from_the_learned_potential_A": [[0.0, 2.02, 6.97], [1.43, 0.0, 6.83], [5.71, 8.08, 8.95], [1.43, 2.02, 8.89], [0.0, 2.02, 10.91], [1.43, 8.08, 10.92], [0.0, 8.07, 12.94], [1.43, 2.01, 12.92], [0.02, 1.99, 14.92], [1.41, 8.06, 14.97], [5.63, 0.02, 16.92], [1.39, 2.02, 17.01], [0.0, 6.06, 6.97], [1.43, 4.04, 6.83], [5.71, 4.04, 8.95], [1.43, 6.06, 8.89], [0.0, 6.06, 10.91], [1.43, 4.04, 10.92], [0.0, 4.03, 12.93], [1.43, 6.05, 12.92], [0.05, 6.03, 14.93], [1.4, 4.01, 14.95], [5.65, 4.05, 16.93], [1.44, 6.08, 17.14], [2.86, 2.02, 6.97], [4.29, 0.0, 6.83], [2.86, 8.08, 8.95], [4.28, 2.02, 8.89], [2.86, 2.02, 10.91], [4.29, 8.08, 10.92], [2.86, 8.07, 12.94], [4.28, 2.01, 12.93], [2.84, 2.0, 14.97], [4.29, 8.07, 14.93], [2.87, 0.04, 16.82], [4.31, 2.06, 16.92], [2.86, 6.06, 6.97], [4.29, 4.04, 6.83], [2.86, 4.04, 8.95], [4.28, 6.06, 8.89], [2.86, 6.06, 10.91], [4.29, 4.04, 10.92], [2.86, 4.03, 12.94], [4.29, 6.05, 12.94], [2.82, 6.04, 14.96], [4.3, 4.03, 14.92], [2.86, 4.08, 16.78], [4.35, 6.09, 16.86], [4.75, 6.6, 31.57], [4.75, 3.02, 31.57], [3.47, 0.77, 30.51], [0.95, 4.81, 30.41], [0.63, 2.79, 30.39], [0.63, 6.83, 30.39], [0.31, 0.77, 30.37], [3.51, 4.81, 30.27], [2.22, 7.06, 29.2], [2.22, 2.56, 29.2], [5.08, 6.6, 28.89], [5.08, 3.02, 28.89], [0.65, 0.77, 27.83], [3.17, 4.81, 27.73], [3.49, 2.79, 27.71], [3.49, 6.83, 27.71], [3.8, 0.77, 27.69], [0.61, 4.81, 27.59], [1.89, 7.06, 26.52], [1.89, 2.56, 26.52], [4.75, 6.6, 26.21], [4.75, 3.02, 26.21], [3.47, 0.77, 25.14], [0.95, 4.81, 25.04], [0.63, 2.79, 25.02], [0.63, 6.83, 25.02], [0.31, 0.77, 25.01], [3.51, 4.81, 24.91], [2.22, 7.06, 23.84], [2.22, 2.56, 23.84], [5.08, 6.6, 23.53], [5.08, 3.02, 23.53], [0.65, 0.77, 22.46], [3.17, 4.81, 22.36], [3.49, 2.79, 22.34], [3.49, 6.83, 22.34], [3.8, 0.77, 22.32], [0.61, 4.81, 22.22], [1.89, 7.06, 21.16], [1.89, 2.56, 21.16], [4.75, 6.6, 20.85], [4.75, 3.02, 20.85], [3.47, 0.77, 19.78], [0.95, 4.81, 19.68], [0.63, 2.79, 19.66], [0.63, 6.83, 19.66], [0.31, 0.77, 19.64], [3.51, 4.81, 19.54], [2.22, 7.06, 18.48], [2.22, 2.56, 18.48]], "relaxed_positions_A": [[0.0, 2.02, 6.97], [1.43, 0.0, 6.83], [5.71, 8.08, 8.95], [1.43, 2.02, 8.89], [0.0, 2.02, 10.91], [1.43, 8.08, 10.92], [0.01, 8.08, 12.95], [1.43, 2.01, 12.96], [-0.0, 1.99, 14.99], [1.41, 8.05, 14.98], [5.63, 0.04, 16.93], [1.4, 2.04, 17.04], [0.0, 6.06, 6.97], [1.43, 4.04, 6.83], [5.71, 4.04, 8.95], [1.43, 6.06, 8.89], [0.0, 6.06, 10.91], [1.43, 4.04, 10.92], [0.01, 4.04, 12.95], [1.44, 6.05, 12.96], [0.01, 6.03, 14.99], [1.41, 4.01, 14.97], [5.64, 4.06, 16.94], [1.42, 6.07, 17.07], [2.86, 2.02, 6.97], [4.29, 0.0, 6.83], [2.86, 8.08, 8.95], [4.28, 2.02, 8.89], [2.86, 2.02, 10.91], [4.29, 8.08, 10.92], [2.85, 8.08, 12.95], [4.28, 2.01, 12.95], [2.86, 1.99, 15.03], [4.29, 8.06, 14.95], [2.87, 0.05, 16.85], [4.29, 2.09, 17.08], [2.86, 6.06, 6.97], [4.29, 4.04, 6.83], [2.86, 4.04, 8.95], [4.28, 6.06, 8.89], [2.86, 6.06, 10.91], [4.29, 4.04, 10.92], [2.85, 4.04, 12.95], [4.28, 6.05, 12.96], [2.86, 6.03, 15.04], [4.3, 4.02, 14.95], [2.87, 4.1, 16.84], [4.33, 6.12, 17.06], [4.79, 6.6, 31.57], [4.79, 3.02, 31.57], [3.51, 0.77, 30.5], [0.99, 4.81, 30.4], [0.67, 2.79, 30.38], [0.67, 6.83, 30.38], [0.35, 0.77, 30.36], [3.55, 4.81, 30.26], [2.26, 7.06, 29.2], [2.26, 2.56, 29.2], [5.12, 6.6, 28.88], [5.12, 3.02, 28.88], [0.69, 0.77, 27.82], [3.21, 4.81, 27.72], [3.53, 2.79, 27.7], [3.53, 6.83, 27.7], [3.84, 0.77, 27.68], [0.65, 4.81, 27.58], [1.93, 7.06, 26.52], [1.93, 2.56, 26.52], [4.79, 6.6, 26.2], [4.79, 3.02, 26.2], [3.51, 0.77, 25.14], [0.99, 4.81, 25.04], [0.67, 2.79, 25.02], [0.67, 6.83, 25.02], [0.35, 0.77, 25.0], [3.55, 4.81, 24.9], [2.31, 7.02, 23.89], [2.31, 2.59, 23.88], [5.15, 6.64, 23.46], [5.15, 2.99, 23.46], [0.63, 0.78, 22.38], [3.26, 4.81, 22.34], [3.5, 2.77, 22.32], [3.5, 6.84, 22.32], [3.76, 0.76, 22.36], [0.64, 4.82, 22.21], [1.88, 6.98, 21.2], [1.9, 2.65, 21.17], [4.63, 6.71, 20.68], [4.66, 2.88, 20.68], [3.31, 0.72, 19.88], [0.74, 4.83, 19.61], [0.54, 2.82, 19.44], [0.52, 6.87, 19.45], [0.5, 0.78, 19.59], [3.28, 4.76, 19.83], [2.36, 6.88, 18.39], [2.42, 2.75, 18.37]], "largest_force_eV_per_A": 0.076}, "run_times": ["structure search with the learned potential PET-MAD and D3 (98 atoms): 152 s on 16 vCPUs (Intel Xeon).", "r²SCAN+rVV10 relaxation of a slab in our DFT code, 6 runs (48 to 98 atoms): 37 to 1,197 s each on 16 vCPUs (AMD EPYC, Intel Xeon).", "r²SCAN+rVV10 single point of a slab in our DFT code, 7 runs (48 to 98 atoms): 20 to 972 s each on 16 vCPUs (AMD EPYC, Intel Xeon).", "r²SCAN+rVV10 relaxation of a slab in our DFT code (50 atoms): 370 s on 16 vCPUs (Intel Xeon)."]}